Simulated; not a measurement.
{"formula": "Cr3B4", "space_group": "Immm", "property": "relaxed structure and ground state", "method": {"name": "B3LYP", "program": "dft", "in_general": "The crystal is relaxed with density functional theory in a plane-wave PAW code, using B3LYP, a hybrid functional that was fitted to molecules, with a fifth of exact exchange, with spin. DFT starts from a learned potential's guess (PET-MAD or PET-OMat) where that lies near the starting structure, and from the starting structure too where the guess goes far. A few collinear magnetic orders are tried wherever a moment survives, and the relaxation keeps the starting symmetry unless such an order lowers it. All this is at 0 K, for perfectly ordered crystals, without zero-point energy, spin–orbit coupling, a Hubbard U or long-range dispersion forces. Here r²SCAN relaxes each crystal first and searches its magnetic orders. B3LYP then relaxes it again on a coarser k-mesh, and its energy is corrected to the usual mesh by the change that r²SCAN shows between the two. In HSE06, where we tested it, that leaves an error of about 2 meV per atom in an insulator, and up to 20 in a metal. Where both functionals give a crystal no moments and a gap of over 0.15 eV, and r²SCAN shows that the coarser mesh displaces its structure, that is corrected in the same way.", "caveats": ["In a magnetic alloy or element, B3LYP has several states of the d orbitals, and one of lower symmetry may lie below this one. In our tests in HSE06 one did in four of eight such metals, by 0.04 to 0.21 eV per atom. Opposed spins can themselves lower the symmetry and reach such a state, so the difference between the two orders may be off by as much."]}, "notes": ["In a magnetic alloy or element, B3LYP has several states of the d orbitals, and one of lower symmetry may lie below this one. In our tests in HSE06 one did in four of eight such metals, by 0.04 to 0.21 eV per atom. Opposed spins can themselves lower the symmetry and reach such a state, so the difference between the two orders may be off by as much.", "B3LYP began from r²SCAN's result, and ran on a coarser k-mesh. Its energy is corrected to the usual mesh by the change that r²SCAN shows between the two, which in a metal leaves it uncertain by 5 to 20 meV per atom."], "structure": {"cell": {"a": 2.936, "b": 3.177, "c": 13}, "sites": [["Cr", "2a", 0, 0, 0], ["Cr", "4j", 0.5, 0, 0.1856], ["B", "4i", 0, 0, 0.4341], ["B", "4j", 0.5, 0, 0.3621]], "relaxed_in": "B3LYP", "starting_structure": "a measured one from the Crystallography Open Database", "before_relaxation": {"space_group": "Immm", "cell": {"a": 2.952, "b": 2.986, "c": 13.02}, "sites": [["Cr", "2a", 0, 0, 0], ["Cr", "4j", 0.5, 0, 0.1861], ["B", "4i", 0, 0, 0.4351], ["B", "4j", 0.5, 0, 0.3607]]}}, "values": {"volume_Å3_per_atom": 8.66, "density_g_per_cm3": 5.46, "formation_energy_eV_per_atom": -0.167, "band_gap_eV": 0.0, "magnetic_order": "antiferromagnetic", "net_spin_moment_μB_per_formula_unit": 0.0, "largest_atomic_spin_moment_μB": 2.29}, "measured": ["Measured at an unlisted temperature: a = 2.952 Å, b = 2.986 Å and c = 13.020 Å (Acta Chemica Scandinavica, 1961; COD 1511725). The relaxed volume is 5.7% larger. In the measured cell, the relaxed fractional coordinates put every atom within 0.02 Å of its measured place."], "notes_on_the_results": {"notes": ["Relaxed Cr₃B₄: space group Immm, 7 atoms in the primitive cell, 8.66 Å³ per atom, 5.46 g/cm³", "Neighbours: Cr1 has 12 B (8 at 2.33 and 4 at 2.40 Å) and 6 Cr (4 at 2.82 and 2 at 2.94 Å). Cr2 has 7 B (2 at 2.22, 4 at 2.25 and 1 at 2.29 Å) and 8 Cr (4 at 2.74, 2 at 2.82 and 2 at 2.94 Å). B1 has 3 B (1 at 1.71 and 2 at 1.74 Å) and 6 Cr (2 at 2.22 and 4 at 2.33 Å). B2 has 2 B at 1.74 Å (115° apart) and 7 Cr (4 at 2.25, 1 at 2.29 and 2 at 2.40 Å).", "Formation energy: −0.167 eV per atom, from antiferromagnetic bcc Cr (space group Im-3m) and α-rhombohedral B (space group R-3m).", "Magnetism: antiferromagnetic, with no net moment. Spins are opposed in half of the Cr2–Cr2 pairs at 2.74 Å and in half of the Cr1–Cr2 pairs at 2.82 Å. The spins form (101) layers 0.9 to 1.1 Å apart, three up and three down. The moments within atomic spheres, whose radii are about 0.4 of each atom's shortest bond and so grow with it, are Cr1 ±1.63, Cr2 ±2.28, B1 ±0.04, B2 ±0.06 μB. r²SCAN searched the magnetic orders from 24 collinear starts, and its best with opposed spins was then relaxed in B3LYP, as were parallel spins. In B3LYP it lies 162 meV per Cr below them, give or take 47 on these k-meshes. In r²SCAN itself, the best order with opposed spins lies 28 meV per Cr below parallel spins.", "This state strains the crystal by up to 0.7% and shifts atoms by up to 0.03 Å, which is averaged out in the structure above.", "r²SCAN had relaxed the crystal to 8.20 Å³ per atom.", "Band gap (B3LYP): none, so it is a metal."]}, "run_times": {"this_calculation": ["r²SCAN single point, 18 runs: from 5 s (7 atoms, 576 k-points, light settings) to 28 s (7 atoms, 512 k-points, spin-polarised, light settings) on 4 vCPUs, summing to 3.0 min.", "r²SCAN single point, 11 runs (spin-polarised): from 4 s (14 atoms, 288 k-points, light settings) to 22 s (14 atoms, 756 k-points) on 16 vCPUs, summing to 95 s.", "r²SCAN single point (14 atoms, 756 k-points, spin-polarised): 3 s on one H100 GPU.", "r²SCAN relaxation, 4 runs (spin-polarised): from 6 s (7 atoms, 675 k-points, 7 steps) to 12 s (14 atoms, 288 k-points, 9 steps) on 16 vCPUs (AMD EPYC), summing to 33 s.", "r²SCAN relaxation, 2 runs (14 atoms, 405 k-points, spin-polarised): 4 s (7 steps) and 6 s (14 steps) on one H100 GPU.", "r²SCAN relaxation (7 atoms, 675 k-points, 7 steps): 15 s on 4 vCPUs (Intel Xeon).", "r²SCAN single point, 4 runs (spin-polarised, light settings): from 18 s to 99 s (both of those: 7 atoms, 576 k-points) on 4 vCPUs, summing to 3.9 min.", "r²SCAN single point, 2 runs (14 atoms, 288 k-points, spin-polarised, light settings): 10 to 54 s each on 16 vCPUs.", "r²SCAN relaxation (7 atoms, 576 k-points, spin-polarised, 11 steps): 7.1 min on 4 vCPUs (Intel Xeon 6975P-C).", "B3LYP single point, 6 runs (spin-polarised): from 2.2 min to 15 min (both of those: 7 atoms, 200 k-points) on 16 vCPUs (AMD EPYC), summing to 43 min.", "B3LYP single point, with its SCF unconverged, 3 runs (7 atoms, 200 k-points, spin-polarised): 35 s to 13 min each on 16 vCPUs, summing to 23 min.", "B3LYP relaxation, 3 runs (spin-polarised): from 4.6 min (7 atoms, 200 k-points, 6 steps) to 12 min (14 atoms, 100 k-points, 7 steps) on 16 vCPUs (AMD EPYC), summing to 27 min.", "Together these used 27 vCPU-hours and 14 s of an H100."]}}